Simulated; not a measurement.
{"formula": "SrSc2Te4", "space_group": "Pnma", "property": "dielectric response", "method": {"name": "r²SCAN perturbation theory for the field, and r²SCAN+rVV10 finite displacements for the vibrations, at 0 K", "program": "dft", "known_error": "In our tests against measurements, in r²SCAN, electronic permittivities over 5, in transition metals' compounds, were typically 16% too high (12 crystals), and static ones under 20 in those compounds were 13% off (10, mostly measured at room temperature)."}, "notes": ["In our tests on crystals that have gaps under 1.5 eV and no Pb or Bi, the electronic permittivity was up to 40% off.", "The indices and the reflectance, at normal incidence, hold well below the gap and above the vibrations, and the polarisability is by Clausius and Mossotti's relation. A single permittivity is a mean over directions, and the single index and the reflectance follow from the mean electronic permittivity. The principal indices are listed lowest first, and the birefringence is their spread.", "Tensors have x along a and y in the plane of a and b, and a Born tensor is that of the atom at its site's listed position, with a row for each direction of the field. An element's sites are numbered in the structure's order.", "The listed frequencies are harmonic, at Γ and transverse, with each degenerate set given once. Stability away from Γ wasn't calculated.", "The values leave out spin–orbit coupling.", "The remaining notes are on the crystal's structure and ground state.", "Without spin–orbit coupling, a narrow gap in r²SCAN+rVV10 of a compound of Sb, Te, Hg or Tl can be too wide as well as too narrow.", "With spin–orbit coupling a gap in r²SCAN+rVV10 is usually too narrow, so it needn't be nearer the real one than the gap without."], "caution": "Some of these results are doubtful; see the notes after them.", "structure": {"cell": {"a": 13.203, "b": 4.229, "c": 15.368}, "sites": [["Sr", "4c", 0.238, 0.25, 0.1729], ["Sc", "4c", 0.0536, 0.25, 0.3883], ["Sc", "4c", 0.0845, 0.25, 0.9059], ["Te", "4c", 0.0933, 0.25, 0.5735], ["Te", "4c", 0.2981, 0.25, 0.8424], ["Te", "4c", 0.3757, 0.25, 0.5324], ["Te", "4c", 0.4682, 0.25, 0.2857]], "relaxed_in": "r²SCAN+rVV10", "starting_structure": "a calculated one from the Materials Project"}, "values": {"static_permittivity": 18.8, "electronic_permittivity": 9.66, "ionic_permittivity": 9.15, "refractive_index": 3.11, "principal_refractive_indices": [3.014, 3.126, 3.182], "birefringence": 0.168, "reflectance_below_the_gap": 0.263, "electronic_polarisability_Å3_per_formula_unit": 38.0, "static_permittivity_tensor": [[17.4, 0, 0], [0, 20.5, 0], [0, 0, 18.6]], "electronic_permittivity_tensor": [[9.08, 0, 0], [0, 10.1, 0], [0, 0, 9.77]], "born_charges_e": [{"site": "Sr", "mean": 2.73, "tensor": [[3.02, 0, -0.12], [0, 2.3, 0], [0.19, 0, 2.86]]}, {"site": "Sc1", "mean": 4.01, "tensor": [[3.05, 0, -0.11], [0, 4.42, 0], [0.12, 0, 4.55]]}, {"site": "Sc2", "mean": 3.96, "tensor": [[3.47, 0, -0.56], [0, 4.78, 0], [-0.39, 0, 3.62]]}, {"site": "Te1", "mean": -2.56, "tensor": [[-2.17, 0, -0.19], [0, -2.9, 0], [-0.02, 0, -2.62]]}, {"site": "Te2", "mean": -2.74, "tensor": [[-3.33, 0, -0.09], [0, -2.93, 0], [-0.09, 0, -1.97]]}, {"site": "Te3", "mean": -2.59, "tensor": [[-1.99, 0, 0.22], [0, -3.05, 0], [0, 0, -2.73]]}, {"site": "Te4", "mean": -2.79, "tensor": [[-2.05, 0, 0.7], [0, -2.62, 0], [0.79, 0, -3.71]]}], "infrared_active_frequencies_cm-1": [39, 44, 51, 55, 62, 73, 77, 81, 84, 88, 95, 95, 97, 102, 105, 108, 114, 115, 120, 126, 140, 141, 162, 178, 182, 183, 199, 212, 234, 240, 248, 252], "permittivity_that_each_adds": [0.0, 0.0, 0.07, 0.01, 0.03, 0.0, 0.0, 0.01, 0.04, 0.05, 1.34, 0.21, 0.04, 0.05, 0.01, 0.1, 0.57, 0.07, 0.01, 0.33, 0.0, 0.01, 1.6, 1.66, 0.72, 0.26, 1.44, 0.44, 0.02, 0.04, 0.03, 0.0], "other_optical_frequencies_cm-1": [38, 40, 48, 50, 55, 56, 58, 60, 61, 63, 64, 67, 73, 78, 83, 86, 90, 92, 95, 97, 97, 100, 100, 104, 107, 107, 110, 111, 112, 113, 114, 129, 131, 138, 140, 159, 160, 162, 175, 176, 178, 183, 198, 201, 212, 230, 233, 241, 246], "highest_polar_longitudinal_frequency_cm-1": 258}, "ground_state": {"method": "r²SCAN+rVV10", "program": "dft", "energy_above_hull_meV_per_atom": 0, "magnetic_order": "none"}, "notes_on_the_results": {"notes": ["The least direct gap is only 0.69 eV in r²SCAN+rVV10, whose gaps are usually too narrow, so the electronic permittivity and the figures that grow with it may be too large. In our tests r²SCAN's ε∞ was 7% above measurement in GaAs, but 29% in Cu₂O, whose band edge has d states.", "Of the 9.15 that the ions add to the mean permittivity, 1.66 comes from the vibration at 178 cm⁻¹ (kinetic energy 82% Sc and 17% Te), 1.60 from that at 162 cm⁻¹ (80% Sc and 20% Te) and 1.44 from that at 199 cm⁻¹ (83% Sc and 16% Te). The lowest vibration that adds 0.1 or more is at 95 cm⁻¹ (63% Sr and 35% Te), and adds 1.34. The polar vibrations' mean frequency, weighted by what each adds and taken over inverse squares, is 138 cm⁻¹. That leaves out those under 62 cm⁻¹, which together add only 0.08.", "The lowest optical vibration's kinetic energy is 76% Te, 12% Sr and 12% Sc, and the highest one's 88% Sc and 12% Te.", "The structure's symmetry forbids piezoelectricity.", "The remaining notes are on the crystal's structure and ground state.", "The ground state's band edges weren't searched for again with spin–orbit coupling, so its gap with that may be too wide."]}, "run_times": {"this_property": ["r²SCAN+rVV10 finite-difference Γ-point phonons with their ground state (28 atoms, 60 k-points): 26 min on 16 vCPUs (Intel Xeon).", "r²SCAN DFPT permittivity and Born charges with their ground state (28 atoms, 60 k-points, further k-points of its own for the field's response): 4.4 min on 16 vCPUs (Intel Xeon).", "Together these used 8.2 vCPU-hours."]}}